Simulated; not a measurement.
{"formula": "MnCrB", "space_group": "I4/mcm", "property": "random alloy", "of": {"alloy": "(Mn1-xCrx)2B", "x": 0.5}, "method": {"name": "r²SCAN on a special quasirandom cell of 60 atoms, at 0 K and without the entropy of mixing", "program": "The DFT code, and icet 4.0 for the arrangement", "known_error": "We have no test on such alloys, and in our tests on eight alloys of two metals, the mixing energy missed the measured or fitted one by 17 meV per atom on average, and by 48 in Cu–Au."}, "notes": ["In our tests on metals, r²SCAN made strong magnets' moments 14% too large on average, and gave moments to many that have no magnetic order, which can also shift a mixing energy.", "r²SCAN puts the magnetic metals Cr, Fe and Co too low in energy beside many of their compounds, so one that has been made can seem unstable, most of all where that element is among its competing phases. In our tests, the formation energies of CoSb, Co₂P, Zr₂Co, HfCo₂, FeGe, FeSi and Cr₃Si lay about 0.1 to 0.2 eV per atom above measured ones, but those of Pt's alloys with Cr or Fe (CrPt₃, FePt, FePt₃ and Fe₃Pt) lay about as far below."], "values": {"mixing_energy_meV_per_atom": 7.6, "interaction_parameter_eV_per_shared_site": 0.045, "formation_energy_eV_per_atom": -0.237, "net_spin_moment_μB_per_atom": null, "mean_sizes_of_spin_moments_in_atomic_spheres_μB": {"Mn": 1.89, "Cr": 1.05}, "density_g_per_cm3": 6.97, "volume_Å3_per_atom": 9.34, "volume_above_vegards_law_percent": 1.6}, "structure": {"cell": {"a": 5.139, "c": 4.247}, "sites": [[{"Mn": 0.5, "Cr": 0.5}, "8h", 0.1646, 0.6646, 0], ["B", "4a", 0, 0, 0.25]], "relaxed_in": "r²SCAN", "starting_structure": "one between the relaxed Mn2B and Cr2B, both begun in the structure of Mn2B, which is a measured one from the Crystallography Open Database"}, "ground_state": {"method": "r²SCAN", "program": "dft", "energy_above_hull_meV_per_atom": 75}, "notes_on_the_results": {"notes": ["Among measured and predicted phases the hull is of MnB (Pnma) and Cr, and lies 67 meV per atom below the end members in this structure, from which the mixing energy is taken.", "The mixing energy takes the end members on the cell's own k-points, and would be 7.6 meV per atom with them on their usual meshes. In our tests on small cells of metals, the k-points left errors of up to 4 meV per atom in the mixing energy.", "The cell's spins were started in the ferrimagnetic order that was found for Mn2B. No other start was tried, so a lower state may exist, and a real alloy's spins may be disordered. The mixing energy is taken from each end member's own lowest state, which for Cr2B has no moments.", "The cell's net moment of 0.01 μB per atom doesn't count as a value, since it depends on how this one arrangement shares the atoms between the two directions of spin.", "The structure is the supercell's average, in Mn2B's symmetry, and the atoms lie up to 0.07 Å from its sites. A learned potential took the relaxation's first steps, and DFT finished it.", "The formation energy is relative to antiferromagnetic δ-Mn (lower in r²SCAN than its usual form), antiferromagnetic bcc Cr and α-rhombohedral B.", "Another structure of this formula, one from OQMD in space group Fddd, lies 16 meV per atom below the crystal. That structure has a formation energy of −0.253 eV per atom and 9.3 Å³ per atom, and is listed with 12 atoms in its primitive cell. On its own mesh of k-points, that structure's gap is zero in r²SCAN."]}, "run_times": {"this_property": ["r²SCAN single point, 23 runs: from 4 s (6 atoms, 768 k-points, light settings) to 34 s (6 atoms, 12×12×12 k-mesh, spin-polarised) on 4 vCPUs (AMD EPYC), summing to 3.9 min.", "r²SCAN single point (12 atoms, 384 k-points, spin-polarised, light settings): 6 s on 16 vCPUs (AMD EPYC).", "r²SCAN relaxation (6 atoms, 9×9×9 k-mesh, spin-polarised, 10 steps): 15 s on 4 vCPUs (AMD EPYC).", "r²SCAN relaxation, 4 runs (6 atoms, spin-polarised): from 6 s (9×9×9 k-mesh, 8 steps) to 13 s (9×9×9 k-mesh, 7 steps) on 16 vCPUs (AMD EPYC), summing to 33 s.", "r²SCAN single point with band energies (6 atoms, 12×12×12 k-mesh, bands at 621 k-points, spin-polarised): 18 s on 16 vCPUs (AMD EPYC).", "The learned potential PET-OMat, first guess at the structure, which DFT may not use (6 atoms): 12 s on 4 vCPUs (AMD EPYC).", "r²SCAN single point, 19 runs: from 9 s (6 atoms, 768 k-points, spin-polarised, light settings) to 32 s (12 atoms, 384 k-points, spin-polarised, light settings) on 4 vCPUs (Intel Xeon), summing to 5.9 min.", "r²SCAN single point, 3 runs: from 9 s (6 atoms, 1,800 k-points) to 17 min (60 atoms, 180 k-points, spin-polarised) on 16 vCPUs, summing to 18 min.", "r²SCAN relaxation, 2 runs (6 atoms, 9×9×9 k-mesh): 12 s (8 steps) and 13 s (4 steps) on 4 vCPUs (Intel Xeon).", "r²SCAN relaxation, 5 runs (spin-polarised): from 9 s (12 atoms, 300 k-points, 9 steps) to 18 min (60 atoms, 75 k-points, 6 steps) on 16 vCPUs, summing to 19 min.", "r²SCAN single point with band energies (6 atoms, 768 k-points, bands at 349 k-points): 30 s on 4 vCPUs (Intel Xeon).", "The learned potential PET-OMat, relaxations of the shaken end members, with the choice of their supercell (60 atoms): 21 s on 4 vCPUs (AMD EPYC).", "icet and the learned potential PET-OMat, search for a special quasirandom structure, and its relaxation to start DFT from (60 atoms): 22 s on 4 vCPUs (AMD EPYC).", "Together these used 11 vCPU-hours.", "Its runs, timed or not, include those on its pure end members."]}}